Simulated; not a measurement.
{"formula": "Sr3Rh2Pd2As4", "space_group": "P-3m1", "property": "optical response and colour of a metal", "method": {"name": "r²SCAN", "program": "dft", "known_error": "In our tests on 21 metals, its reflectance near 633 nm missed the measured one by 4 percentage points in the median, but by 19 to 28 in copper, TiN and AuAl₂, and in an earlier test by 38 in VN."}, "notes": ["The spectrum is that of independent particles, without local fields or spin–orbit coupling. The free electrons' damping isn't calculated, but taken as 0.1 eV. The transitions between bands are smeared by 0.1 eV, and their lifetimes, which would smooth peaks and dips, are left out.", "A reflectance is a flat surface's at normal incidence, and the colour is that of its mirror reflection in daylight. They and ε are means over polarisations. The film is free-standing and has that mean ε, and the sunlight is AM1.5G. The sphere is far smaller than the wavelength, and a value for a range is a mean over photon energy. The dip is the lowest clear local minimum from 390 to 750 nm, and its place is only rough.", "The lowest plasmon is taken as the first energy at which ε₁ rises through zero with an ε₂ under 2, or under 5 if that zero is sharp. The strongest peak of energy loss can lie far higher. Over 8 eV ε₁ often grazes zero, so the plasmon can be many eV wide, and another zero could have counted. Its energy hasn't been tested against measurement."], "values": {"unscreened_plasma_energy_of_free_electrons_eV": 4.39, "least_unscreened_plasma_energy_over_polarisations_eV": 0.33, "polarisation_of_plasmon_and_onset": "across c", "lowest_plasmon_eV": 14.05, "interband_onset_eV": null, "reflectance_percent": {"450 nm": 42, "550 nm": 51, "633 nm": 46, "650 nm": 44}, "permittivity_at_633_nm": {"ε1": 1.5, "ε2": 14}, "dip_in_reflectance": {"wavelength_nm": 710, "reflectance_percent": 35}, "interband_ε2": {"0.5 eV": 11, "0.75 eV": 25, "1 eV": 24, "1.25 eV": 9.5, "1.5 eV": 7.2, "2 eV": 14, "3 eV": 7.2, "5 eV": 6.2}, "colour_CIELAB": {"L*": 76, "a*": -5, "b*": 7, "C*": 9}, "sunlight_absorbed_by_an_opaque_piece_percent": 49, "daylight_through_a_10_nm_film_percent": 43, "width_of_hyperbolic_range_eV": 0.37, "absorption_of_a_small_sphere_in_water_um2_per_um3": {"400 to 700 nm": 26, "700 to 1350 nm": 8.6}, "mean_interband_ε2_from_800_to_2500_nm": 16}, "structure": {"cell": {"a": 4.215, "c": 16.058}, "sites": [["Sr", "1a", 0, 0, 0], ["Sr", "2c", 0, 0, 0.2771], ["Rh", "2d", "1/3", "2/3", 0.4427], ["Pd", "2d", "1/3", "2/3", 0.8595], ["As", "2d", "1/3", "2/3", 0.1406], ["As", "2d", "1/3", "2/3", 0.5909]], "relaxed_in": "r²SCAN", "starting_structure": "a calculated one from the Alexandria database"}, "ground_state": {"method": "r²SCAN", "program": "dft", "energy_above_hull_meV_per_atom": 44, "magnetic_order": "none"}, "notes_on_the_results": {"notes": ["The free electrons' plasma energy is 4.39 eV (5.4 across c and 0.3 along c). The plasmon is given for light polarised across c, where the crystal conducts best. That polarisation's ε₁ first rises through zero at 1.73 eV, but with an ε₂ of 8.2 that is too damped to count as a plasmon. The lowest zero that is sharp, or has little loss, is the plasmon at 14.05 eV.", "Up to 8 eV, the mean ε₂ of the transitions between bands has local peaks of 23 at 0.8 eV, 14 at 2.0 eV and 6.4 at 4.8 eV. For light polarised across c, the ε₂ of the transitions between bands is already over 1 at 0.3 eV, the lowest energy that is looked at, so no onset is given. A clear window, in which it stays under 1 just above the plasmon, is looked for only where the plasmon lies under 5 eV.", "At 633 nm, by axis, ε is −1.6 + 17i across c and 7.8 + 7.1i along c. Depending on the polarisation, it reflects 53% across c and 31% along c, a contrast of 22 points.", "Between 0.5 and 5 eV, a small sphere of it in water absorbs with its most prominent peak at 3.12 eV, where its cross-section for each volume is 49 μm² per μm³ and ε is −1.5 + 4.7i for the polarisation that absorbs most. The sphere's plasmon needs ε₁ near −3.5 and a small ε₂.", "From 0.3 eV, the lowest energy that is looked at, to 0.67 eV the crystal is hyperbolic: ε₁ is negative for one polarisation and positive for another, and in both larger in size than ε₂. The loss matters least at 0.55 eV, where ε is −61 + 31i across c and 19 + 10i along c. Its upper end is set by the negative ε₁, and just beyond it ε is −33 + 35i across c. The next widest such range is from 1.27 to 1.49 eV."]}, "run_times": {"this_property": ["r²SCAN single point with independent-particle optics (11 atoms, 300 k-points, 187 bands, k·p interpolation between the k-points): 2.3 min on 4 vCPUs (Intel Xeon)."]}}